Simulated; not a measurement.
{"formula": "Zn3BeO4", "space_group": "Pmn2_1", "property": "point defect", "of": {"defect": "Al on Be's site"}, "method": {"name": "r²SCAN supercell at one k-point, searched from several starting structures in PBEsol, relaxed in VASP, given its energies by single points in our DFT code, corrected for its size, and set against HSE06's band edges", "program": "VASP 6.6.1 for the supercells' structures, with our DFT code for their energies, our DFT code for the band edges and the permittivity, and pydefect 0.10.1 for the correction", "known_error": "Twenty donors' levels were 0.15 eV from measured ones on average, but the seven deeper than 0.1 eV were 0.4 off and the worst 1.4; formation energies were 0.5 eV off for Schottky and Frenkel pairs, nearly all in halides, and a like calculation of neutral oxygen vacancies was 0.8 eV off. All those tests but the oxygen vacancies' had VASP's energies for the supercells, and not our DFT code's. The cells weren't relaxed again in our DFT code, which would usually change the energies only slightly."}, "notes": ["Charges from +1 to −1 were calculated, in a supercell of 64 atoms whose images lie 9.6 Å apart. There, at one mean-value k-point, away from Γ, VASP relaxed ten defect structures with PBEsol, and then, with r²SCAN, the best at each charge that the defect held. A relaxation stops, often at its first step in the second functional, once it is predicted to gain under 4 meV more in the first or 8 meV in the second, and that gain is counted. One that runs out of steps may have up to 50 meV left. The size correction (after Kumagai and Oba) uses a static permittivity of 8.3 to 9.0 by axis.", "The remaining notes are on the crystal's structure and ground state.", "The gap of an oxide of Zn, Cd, In or tetravalent Sn in r²SCAN is often half the real one."], "caution": "Some of these results are doubtful; see the notes after them.", "values": {"host_band_gap_eV": 3.48, "stable_charges": [1, 0], "further_charges_may_be_stable": true, "transition_levels": [{"charges": "+1/0", "above_valence_band_eV": 3.43, "below_conduction_band_eV": 0.06, "kind": "shallow donor"}], "formation_energy_with_fermi_level_at_valence_band_top_eV": {"+1": -2.65, "0": 0.78}, "formation_energy_with_fermi_level_in_mid_gap_eV": -0.91, "growth_for_these_energies": {"favours_the_defect": "most", "chemical_potentials_from_elements_at_0_K_eV": {"Al": -3.59, "Be": -2.68}, "in_equilibrium_with": ["the phases into which the crystal would decompose, in its place", "elemental Zn", "solid BeO from the Materials Project", "solid ZnO from the Materials Project", "solid ZnAl₂O₄ from the Materials Project"]}}, "structure": {"cell": {"a": 6.163, "b": 5.35, "c": 5.011}, "sites": [["Zn", "2a", 0, 0.1536, 0], ["Zn", "4b", 0.2476, 0.3283, 0.4979], ["Be", "2a", 0, 0.8273, 0.4966], ["O", "2a", 0, 0.1199, 0.6066], ["O", "2a", 0, 0.8229, 0.1689], ["O", "4b", 0.2231, 0.6817, 0.6047]], "relaxed_in": "r²SCAN", "starting_structure": "a calculated one from the Alexandria database"}, "ground_state": {"method": "r²SCAN", "program": "our DFT code", "energy_above_hull_meV_per_atom": 23, "magnetic_order": "none"}, "notes_on_the_results": {"notes": ["Aligned by the mean electrostatic potential, HSE06's valence-band top lies 0.93 eV below r²SCAN's, and its conduction-band bottom 0.34 eV above r²SCAN's, whose gap is 2.22 eV with the supercell's settings. Unless it is said below, a deep level stays put while those edges move, so its depth changes by that edge's shift.", "The formation energies and levels are from single points in our DFT code with r²SCAN, at the same k-point, on the structures that VASP relaxed: the perfect cell's and the defect's at a charge of +1. The elements' energies are our DFT code's too, as the chemical potentials are. The structures, the spins, the orbitals that decide which states count and the band masses are VASP's. So are r²SCAN's own gap and band edges above.", "The level (+1/0) is shallow: no deeper state of its electron was found by a search that began in PBEsol, and a hydrogen-like model with a calculated band mass of 0.3 free-electron masses binds it by roughly 0.055 eV.", "At a charge of +1, it has 4 O at 1.75 Å, where Be had 4 O at 1.64 to 1.67 Å.", "These energies put the crystal 23 meV per atom above its competing phases of other formulas, which is within the functional's error, so it is taken as level with them, which narrows the chemical potentials' range or fixes them.", "At a charge of −1 the extra electrons spread widely from each of the search's usual starting structures that settled in PBEsol, whose conduction band lies too low. So four distorted starting structures were relaxed again at a k-point where that band lies 0.91 eV higher. None gave a settled structure with those electrons localised in the gap. A DX centre isn't ruled out.", "O₂ is taken as no richer than at 1000 K and 1 bar, and all else is at 0 K. With the Fermi level less than 2.65 eV above the valence-band top its energy is below zero, so it would form until it had pushed the Fermi level back.", "Only the nearest neighbours are listed, so longer bonds may be left out. HSE06 often makes so wide a gap too narrow, by a few tenths of an eV or, in the widest, by over 2 eV, so levels may lie further from one edge or both than is given, and one just inside the true gap may be missed. The edges' error also passes into the formation energies of charged states, and of those with a shallow or localised carrier.", "The remaining notes are on the crystal's structure and ground state.", "Learned potentials relaxed some other structures of this formula and put them higher, and DFT didn't calculate them, so one may still be lower."]}, "run_times": {"this_property": ["Our DFT code, r²SCAN single point (16 atoms, 72 k-points): 12 s on 4 vCPUs (AMD EPYC).", "Our DFT code, HSE06 single point (16 atoms, 64 k-points): 37 s on 16 vCPUs (AMD EPYC).", "Our DFT code, r²SCAN single point with band energies (16 atoms, 108 k-points, bands at 4 k-points): 17 s on 4 vCPUs (AMD EPYC).", "Our DFT code, r²SCAN DFPT Γ-point phonons, permittivity and Born charges with their ground state (16 atoms, 96 k-points, further k-points of its own for the field's response): 62 s on 16 vCPUs (AMD EPYC).", "pydefect, finite-size charge corrections, 9 runs: 2 to 3 s each on 4 vCPUs (AMD EPYC), summing to 21 s.", "Our DFT code, r²SCAN single point, 2 runs (64 atoms, 1 k-point): 37 s (charged cell) and 39 s on 4 vCPUs (Intel Xeon).", "Its runs, timed or not, include those on the perfect crystal, and any on an element, but not those behind its hull of competing phases."]}}